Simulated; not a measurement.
{"material": "amorphous Al₇₁Y₁₈Si₆P₅ oxide", "family": "silicate glasses and oxynitrides", "design": {"base": "Al", "second": "Si", "second_percent": 6, "third": "P", "third_percent": 5, "fourth": "Y", "fourth_percent": 18, "nitrogen": 0}, "nominal_atomic_percent": {"Al": 27.52, "O": 61.24, "P": 1.94, "Si": 2.33, "Y": 6.98}, "method": "One cell of this glass, which learned potentials quenched from the melt and DFT then relaxed. One cell's values scatter about the glass's. Springs kept the hot anions from pairing. So fast a quench leaves more disorder than a real glass has, and the composition may really crystallise or unmix. VASP then calculated the cells in r²SCAN+rVV10 at one k-point, without spin. A cell counts as relaxed if no force is over 0.15 eV/Å. A learned potential proposes how the ions follow a strain or a field, and directions in which it slides are pinned. That can leave one cell's modulus a fifth too high. The moduli are Voigt's averages, an upper bound. Neighbours are counted within 1.32 times the cation's usual distance to its three nearest anions, and their means are over the cations. The mean bond length averages each kind of bond's median. The formation energy is from the elements' crystals and molecules, whose runs had their own cutoff and k-meshes, with no correction. The electrons' responses are plain r²SCAN's. The spectrum is of independent electrons on a finer mesh, with the empty bands raised by HSE06's shift. Tauc's line is fitted where α is 30,000 to 200,000 per cm, and no gap is given where it ends well below the cells' lowest transitions. The index is at 633 nm, from ε∞ in a finite field, with that spectrum's dispersion.", "check_against_measurements": {"summary": "Against measurements on dense films and bulk glasses of oxides and oxynitrides, this method's mean error, and its root-mean-square error in a change, were: density 1% low and 5% (45 cases); Young's modulus 18% low and 21% (29 cases); index 1% high and 3% (34 cases); dielectric constant κ 3% low and 37% (76 cases); Tauc gap 13% low and 23% (31 cases, and 1 with no value). Over amorphous materials of all sorts, they were 1% high and 2% for 50 bond lengths, and 1% high and 13% for 53 coordination numbers. No formation energy or thermal conductivity was compared.", "properties": {"density": {"bar": "met", "least_change_taken_as_resolved": "12%"}, "Young's modulus": {"bar": "missed, with an error in a change of 21% (23% among films), against a bar of 11% and 64% for predicting no change", "least_change_taken_as_resolved": "26%"}, "refractive index": {"bar": "missed, with an error in a change of 4.1% among films, against a bar of 3.5% and 19% for predicting no change", "least_change_taken_as_resolved": "7%"}, "dielectric constant κ": {"bar": "missed, with an error in a change of 37% (45% among films), against a bar of 15% and 90% for predicting no change", "least_change_taken_as_resolved": "57%"}, "Tauc gap": {"bar": "missed, with an error in a change of 23%, against a bar of 9% and 39% for predicting no change", "least_change_taken_as_resolved": "26%"}, "mean bond length": {"bar": "missed, with an error in a change of 2.7% among films, against a bar of 2% and 22% for predicting no change", "least_change_taken_as_resolved": "4%"}, "mean coordination number": {"bar": "missed, with an error in a change of 13% (15% among films), against a bar of 10% and 69% for predicting no change", "least_change_taken_as_resolved": "17%"}}}, "atoms_in_the_cell": {"Al": 27, "O": 60, "P": 2, "Si": 2, "Y": 7}, "density_g_per_cm3": 3.541, "youngs_modulus_gpa": 126.082, "mean_coordination": 4.842, "mean_bond_length_angstrom": 1.917, "formation_energy_ev_per_atom": -3.298, "static_dielectric_constant": 9.929, "refractive_index": 1.716, "tauc_gap_ev": 6.156, "bulk_modulus_gpa": 100.059, "shear_modulus_gpa": 48.869, "electronic_dielectric_constant": 2.896, "hse06_gap_between_levels_at_gamma_ev": 5.374, "failures": [], "structure_from_the_learned_potential": {"cubic_cell_side_angstrom": 10.46, "positions_angstrom": {"Al": [[6.942, 8.146, 3.108], [3.646, 3.657, 0.72], [2.786, 2.173, 8.18], [8.041, 0.164, 5.219], [9.375, 9.77, 7.902], [2.842, 2.712, 3.796], [3.316, 5.27, 3.41], [0.63, 6.379, 3.615], [7.961, 2.428, 3.133], [7.988, 4.347, 6.516], [9.613, 6.944, 6.53], [9.269, 7.207, 1.39], [0.288, 1.211, 3.747], [9.325, 5.212, 9.057], [2.267, 9.502, 7.98], [10.24, 2.365, 9.123], [10.39, 7.829, 9.457], [3.729, 7.975, 2.448], [5.62, 3.447, 8.296], [6.46, 6.745, 5.761], [6.111, 1.517, 0.437], [7.144, 0.678, 8.474], [0.432, 9.265, 5.244], [5.975, 4.504, 1.732], [0.975, 9.014, 2.279], [8.203, 5.266, 3.744], [4.303, 4.294, 6.138]], "O": [[3.23, 2.499, 9.865], [6.442, 2.193, 9.147], [7.984, 0.165, 6.975], [4.312, 4.974, 2.021], [9.329, 3.99, 7.568], [9.504, 6.003, 2.762], [9.554, 8.677, 6.347], [7.305, 1.384, 1.817], [0.451, 0.231, 2.276], [10.193, 6.517, 8.099], [1.714, 8.714, 6.392], [9.695, 2.472, 2.884], [7.273, 4.072, 2.809], [7.201, 9.5, 4.158], [2.575, 4.871, 6.43], [5.377, 3.085, 0.938], [3.013, 10.082, 9.499], [4.767, 0.509, 1.132], [6.267, 8.306, 6.397], [8.015, 6.156, 6.337], [7.218, 1.564, 4.465], [3.687, 7.212, 0.769], [9.766, 3.817, 10.049], [1.095, 2.596, 7.917], [5.96, 7.306, 9.368], [5.551, 10.324, 7.955], [5.198, 4.874, 9.318], [9.607, 6.364, 10.42], [1.728, 10.399, 4.589], [0.56, 1.739, 0.157], [1.304, 2.452, 4.581], [0.59, 9.424, 8.563], [4.333, 9.702, 5.478], [9.056, 1.002, 8.953], [1.496, 6.854, 1.793], [8.818, 8.787, 9.262], [2.763, 0.662, 7.012], [0.304, 6.186, 5.39], [2.648, 2.739, 2.024], [4.131, 3.025, 7.405], [1.703, 7.207, 9.723], [6.988, 6.591, 3.996], [5.338, 8.596, 2.561], [3.963, 3.941, 4.407], [6.858, 10.443, 10.137], [2.689, 9.318, 2.112], [3.308, 6.966, 3.863], [8.767, 4.111, 4.935], [10.401, 8.574, 0.888], [8.008, 8.309, 1.777], [6.667, 5.75, 0.728], [1.587, 4.867, 3.383], [3.863, 8.422, 7.693], [9.765, 0.262, 4.858], [4.935, 5.959, 6.02], [3.813, 1.349, 4.378], [7.536, 5.359, 8.885], [6.332, 3.862, 6.73], [2.35, 5.002, 0.343], [0.462, 8.187, 3.758]], "P": [[2.296, 6.557, 0.488], [6.339, 5.895, 9.677]], "Si": [[3.06, 0.302, 5.415], [5.077, 9.208, 6.897]], "Y": [[2.443, 0.746, 0.777], [0.618, 3.961, 6.081], [0.449, 3.608, 1.414], [4.971, 9.189, 10.002], [8.961, 10.302, 0.542], [5.602, 0.351, 3.258], [2.901, 6.958, 6.153]]}}, "structure_relaxed_by_dft": {"cubic_cell_side_angstrom": 10.443, "positions_angstrom": {"Al": [[6.933, 8.135, 3.097], [3.642, 3.66, 0.726], [2.784, 2.146, 8.179], [8.019, 0.162, 5.21], [9.352, 9.744, 7.883], [2.843, 2.699, 3.796], [3.323, 5.265, 3.421], [0.631, 6.361, 3.606], [7.96, 2.432, 3.137], [7.967, 4.327, 6.501], [9.591, 6.923, 6.514], [9.256, 7.196, 1.383], [0.296, 1.199, 3.744], [9.305, 5.202, 9.046], [2.258, 9.497, 7.96], [10.218, 2.353, 9.11], [10.373, 7.813, 9.443], [3.73, 7.966, 2.445], [5.596, 3.439, 8.293], [6.449, 6.738, 5.746], [6.11, 1.524, 0.439], [7.134, 0.675, 8.467], [0.424, 9.243, 5.227], [5.97, 4.506, 1.728], [0.979, 8.983, 2.263], [8.193, 5.254, 3.742], [4.315, 4.277, 6.13]], "O": [[3.219, 2.513, 9.858], [6.437, 2.196, 9.141], [7.965, 0.162, 6.962], [4.31, 4.98, 2.024], [9.304, 3.98, 7.563], [9.49, 5.986, 2.753], [9.538, 8.656, 6.335], [7.317, 1.39, 1.808], [0.44, 0.215, 2.273], [10.175, 6.503, 8.082], [1.713, 8.713, 6.373], [9.694, 2.464, 2.885], [7.268, 4.067, 2.798], [7.185, 9.473, 4.162], [2.576, 4.851, 6.412], [5.37, 3.086, 0.94], [3.004, 10.115, 9.463], [4.76, 0.52, 1.13], [6.264, 8.283, 6.417], [8.001, 6.134, 6.309], [7.197, 1.56, 4.456], [3.678, 7.206, 0.768], [9.743, 3.804, 10.039], [1.091, 2.567, 7.909], [5.937, 7.313, 9.357], [5.537, 10.324, 7.938], [5.185, 4.882, 9.295], [9.605, 6.343, 10.408], [1.716, 10.373, 4.56], [0.54, 1.721, 0.166], [1.31, 2.438, 4.583], [0.583, 9.408, 8.544], [4.323, 9.661, 5.467], [9.034, 0.998, 8.933], [1.487, 6.857, 1.791], [8.797, 8.762, 9.24], [2.761, 0.661, 6.985], [0.3, 6.17, 5.379], [2.645, 2.741, 2.026], [4.117, 3.01, 7.399], [1.703, 7.199, 9.705], [6.976, 6.58, 3.983], [5.336, 8.587, 2.54], [3.968, 3.925, 4.4], [6.846, 10.425, 10.127], [2.69, 9.304, 2.095], [3.304, 6.964, 3.858], [8.746, 4.083, 4.923], [10.391, 8.56, 0.867], [8.01, 8.306, 1.778], [6.657, 5.749, 0.721], [1.595, 4.862, 3.374], [3.847, 8.414, 7.7], [9.743, 0.258, 4.852], [4.924, 5.952, 5.994], [3.81, 1.327, 4.358], [7.522, 5.382, 8.864], [6.304, 3.862, 6.723], [2.347, 5.002, 0.35], [0.452, 8.165, 3.743]], "P": [[2.29, 6.551, 0.489], [6.324, 5.904, 9.656]], "Si": [[3.049, 0.282, 5.395], [5.067, 9.19, 6.897]], "Y": [[2.436, 0.755, 0.787], [0.619, 3.941, 6.083], [0.45, 3.61, 1.418], [4.949, 9.189, 9.998], [8.965, 10.307, 0.547], [5.6, 0.358, 3.245], [2.895, 6.941, 6.159]]}}, "run_times": ["melt and quench on the learned potential PET-MAD-S 1.6 (with VASP's single points, to correct its pressure), 6 runs (98 to 103 atoms): 6,250 to 6,791 s each on 4 vCPUs (AMD EPYC).", "r²SCAN+rVV10 relaxation in VASP, 6 runs (98 to 103 atoms): 202 to 364 s each on 16 vCPUs (AMD EPYC, Intel Xeon).", "r²SCAN response to a field in VASP, 4 runs (98 to 103 atoms): 672 to 1,595 s each on 16 vCPUs (AMD EPYC, Intel Xeon).", "r²SCAN+rVV10 force constants in VASP, 4 runs (98 to 103 atoms): 550 to 657 s each on 16 vCPUs (AMD EPYC, Intel Xeon).", "r²SCAN+rVV10 elastic constants in VASP, 6 runs (98 to 103 atoms): 742 to 1,019 s each on 16 vCPUs (AMD EPYC, Intel Xeon).", "HSE06 levels in VASP, 4 runs (98 to 103 atoms): 138 to 276 s each on 16 vCPUs (AMD EPYC).", "r²SCAN optical spectrum in VASP, 4 runs (98 to 103 atoms): 459 to 659 s each on 16 vCPUs (AMD EPYC, Intel Xeon)."]}